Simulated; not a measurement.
{"material": "amorphous SiO₂/largely crystalline HfO₂ with an oxide layer of 50% Mo and 50% Ta", "family": "dipole layers between amorphous silica and largely crystalline hafnia", "design": {"dopant": "Mo", "codopant": "Ta", "share": 50}, "added_cations_1e14_per_cm2": {"Mo": 3.63, "Ta": 3.63}, "method": "Learned potentials made this structure. NEP89 quenched the two films, and PET-MAD relaxed them, and then, with every mass set to 25 u, melted the middle of the stack at 5000 K, held it at 3200 K for 4.5 ps, cooled it to 1400 K in 9 ps and then to 100 K, and relaxed it. r²SCAN at 500 eV (PAW, Γ point, dipole correction) then relaxed it for up to 12 steps, towards 0.12 eV/Å. Atoms tagged 0 stayed where the potentials put them, and those tagged 2 moved as one body. The undoped stacks' and crystalline oxides' values were calculated beforehand in the DFT code, with the same PAW files. A threshold shift is the vacuum step of a blank, which is the same stack with a layer of HfO₂, less this stack's.", "check_against_measurements": "This method missed its check: for six elements, differences between mean shifts were 0.32 V off, where 0.25 was allowed and predicting no change gives 0.44. That supports a large change's direction, and not its size. The other quantities are unchecked. No measured shift was compared for Mo.", "limits": "There is no silicon channel, gate metal or fixed charge, and the layer was put at the interface by hand. The potentials have no explicit long-range electrostatics. PET-MAD's energies favour large dipoles more than r²SCAN's do, so it probably exaggerates differences between layers. The slab's free faces can set its gap. The melt's height is fixed by an assumed volume for each oxide, which the added thickness mostly repeats.", "note": "This is one small glass. Its step scatters from glass to glass by 0.6 to 1.2 V, depending on the layer, so only the mean of many is a prediction. A state's shares are as the DFT code divides it among the atoms, and another division would give other shares.", "zero_of_the_shifts": "The blank only adds HfO₂ to HfO₂, which should shift nothing, yet its vacuum step lies 0.26 ± 0.05 V from that of the stack with no layer, for an unknown cause. So the zero of these shifts is unsure by about that much, and those from the blank were mostly more negative than the measured ones.", "threshold_shift_of_all_cells_V": {"mean": -0.344, "standard_error": 0.074, "cells": 125, "mean_from_the_stack_with_no_layer": -0.078}, "r2SCAN": {"vacuum_step_hafnia_less_silica_eV": -0.466, "slab_gap_eV": 1.796, "highest_filled_state_shares": {"O": 0.95, "Si": 0.0, "Hf": 0.05, "Ta": 0.0, "Mo": 0.0}, "lowest_empty_state_shares": {"O": 0.37, "Si": 0.03, "Hf": 0.0, "Ta": 0.0, "Mo": 0.6}, "threshold_shift_V": -0.957, "largest_force_left_eV_per_angstrom": 5.373, "dopants": {"Mo": {"effective_coordination_number": 3.76, "oxygen_bond_angstrom": 1.776, "share_of_its_oxygens_on_Si": 0.25, "share_of_its_oxygens_on_Hf": 0.19}, "Ta": {"effective_coordination_number": 5.69, "oxygen_bond_angstrom": 1.986, "share_of_its_oxygens_on_Si": 0.22, "share_of_its_oxygens_on_Hf": 0.65}}, "Si_O_Si_bridges": 43, "oxygens_on_one_Si": 10, "O_O_bonds": 0}, "structure_from_the_learned_potentials": {"cell_angstrom": [10.5, 10.5, 30.0], "elements": "O O Si O O O O O O Si Si O Si Si Si O O O Si O O O Si O O O Si Si O O Si O O O Si O Si O O Si O O O O O Si O Si O Si Si O O Si Si Si O O O O O Si O O O O Si Si O O O O Hf Hf O Hf O O Hf O Hf O O Hf Hf O Hf O Hf O O O O O O Hf O O O O O Hf O Hf O O Hf Hf O O Hf O O O O O O O O O Hf O O O O Hf O O Hf Hf Hf O O Hf O Hf Hf O O O O O Hf O Ta O O Mo Mo O O O O O O Ta Mo O O O Ta O O O O O Mo O O O O Ta O O", "tags": "100001000111110101000100000111101001000111011101100111001001000100101010111212121111222121222211111122111121212122212122121122121111222222221122111111111111111111111111111111", "positions_angstrom": [[5.13, 4.433, 10.015], [2.27, 1.735, 8.27], [4.449, 5.534, 6.072], [8.019, 7.15, 5.08], [8.524, 3.012, 6.304], [8.583, 5.778, 10.29], [5.318, 6.712, 5.331], [0.569, 9.319, 8.52], [6.514, 10.289, 7.57], [2.663, 0.702, 9.501], [2.665, 6.072, 12.372], [5.77, 8.496, 9.505], [9.513, 2.247, 13.633], [0.423, 0.025, 11.749], [6.81, 8.898, 8.387], [7.96, 2.379, 13.201], [5.598, 1.404, 5.707], [8.336, 9.003, 9.026], [6.651, 0.181, 5.972], [6.735, 7.722, 7.277], [9.37, 0.597, 7.723], [1.359, 9.707, 12.822], [8.494, 4.187, 7.417], [1.124, 5.967, 8.195], [9.398, 8.479, 6.771], [2.342, 7.92, 7.049], [1.857, 1.486, 6.682], [9.258, 4.275, 9.998], [3.953, 1.05, 10.406], [1.883, 8.265, 15.085], [7.145, 2.856, 11.915], [7.057, 4.287, 8.117], [8.419, 5.6, 19.203], [2.818, 5.676, 5.978], [5.484, 4.293, 8.462], [10.187, 3.716, 13.561], [4.62, 2.615, 6.205], [8.17, 0.663, 5.535], [8.886, 5.684, 7.001], [5.925, 8.185, 11.071], [1.462, 5.649, 13.339], [5.382, 6.709, 11.379], [1.88, 10.378, 6.45], [3.227, 7.583, 12.847], [0.326, 4.586, 10.397], [1.04, 5.933, 9.815], [4.791, 5.529, 7.667], [0.404, 4.935, 14.388], [5.312, 9.508, 11.745], [1.972, 9.331, 7.683], [1.638, 6.504, 6.729], [8.285, 3.172, 10.749], [0.148, 7.274, 10.045], [5.209, 5.099, 11.494], [9.27, 1.555, 6.4], [6.573, 7.714, 5.658], [2.316, 6.196, 10.772], [0.367, 1.914, 6.123], [4.869, 4.063, 5.472], [3.776, 0.39, 12.979], [4.868, 2.918, 7.806], [9.285, 6.987, 6.118], [3.149, 9.836, 8.675], [6.369, 4.251, 12.232], [9.59, 3.572, 8.445], [6.321, 9.27, 5.185], [4.8, 0.58, 11.716], [9.541, 9.507, 8.027], [1.396, 0.541, 10.541], [3.066, 2.214, 5.885], [3.847, 4.96, 12.362], [0.346, 6.641, 5.727], [5.205, 4.248, 20.779], [8.622, 4.263, 20.717], [8.778, 0.385, 19.328], [3.397, 0.721, 23.383], [8.634, 2.883, 19.09], [8.647, 9.813, 22.904], [5.173, 9.523, 20.766], [6.896, 7.408, 24.918], [10.343, 6.954, 19.536], [3.406, 8.343, 20.918], [10.417, 3.177, 20.954], [3.484, 1.63, 19.602], [10.396, 5.969, 23.394], [3.393, 4.594, 24.868], [8.65, 3.304, 24.491], [7.207, 6.938, 17.504], [5.148, 8.556, 24.488], [6.895, 5.713, 21.171], [1.648, 7.085, 23.102], [5.145, 1.839, 23.098], [5.147, 7.087, 23.1], [3.395, 9.845, 24.851], [10.405, 7.716, 17.267], [6.881, 1.642, 19.446], [4.596, 2.477, 15.124], [9.365, 1.683, 15.156], [3.381, 4.316, 17.166], [8.641, 8.025, 19.351], [10.395, 7.407, 24.917], [3.397, 5.968, 23.394], [3.444, 3.142, 21.099], [1.753, 4.274, 20.838], [1.787, 2.906, 19.254], [1.642, 0.433, 19.442], [6.896, 5.971, 23.391], [10.441, 1.656, 19.61], [10.401, 2.154, 24.911], [10.402, 0.42, 21.306], [8.647, 8.558, 24.489], [5.118, 8.05, 19.187], [8.652, 4.563, 22.911], [1.651, 1.838, 23.092], [1.642, 9.81, 22.904], [6.952, 3.134, 20.984], [6.899, 9.85, 24.86], [3.999, 9.848, 15.296], [5.152, 9.811, 22.905], [10.402, 4.597, 24.869], [1.626, 9.515, 20.824], [3.397, 2.151, 24.918], [6.869, 8.37, 20.878], [3.081, 7.224, 17.491], [5.142, 4.561, 22.912], [5.146, 3.304, 24.493], [5.154, 0.338, 19.284], [6.897, 4.597, 24.862], [1.415, 4.052, 17.546], [8.912, 6.0, 16.847], [8.654, 9.538, 20.793], [3.406, 5.758, 21.241], [8.645, 7.088, 23.1], [10.399, 0.719, 23.384], [6.897, 2.157, 24.914], [1.647, 8.554, 24.489], [6.897, 0.722, 23.386], [3.399, 7.405, 24.92], [10.396, 9.848, 24.859], [8.648, 1.838, 23.098], [3.442, 0.388, 21.261], [5.159, 2.828, 19.288], [1.65, 3.303, 24.49], [1.647, 4.559, 22.909], [2.895, 9.213, 13.705], [6.907, 0.405, 21.202], [9.699, 6.996, 12.602], [1.647, 8.184, 16.916], [9.2, 7.578, 11.138], [10.405, 8.413, 21.036], [10.263, 1.244, 12.58], [3.412, 1.456, 17.415], [10.477, 5.339, 17.961], [4.831, 5.538, 14.968], [9.825, 9.42, 11.282], [8.797, 2.369, 16.851], [4.764, 4.209, 16.023], [1.988, 1.221, 15.035], [6.128, 4.252, 17.004], [1.237, 4.248, 15.584], [3.493, 6.924, 19.538], [5.113, 5.687, 19.325], [8.514, 4.101, 16.4], [9.848, 5.978, 15.067], [6.046, 1.642, 11.697], [0.098, 2.295, 17.552], [3.533, 1.08, 15.711], [1.826, 9.824, 17.204], [7.24, 1.517, 17.378], [7.464, 8.089, 11.526], [1.632, 7.995, 19.284], [6.874, 6.954, 19.393], [10.433, 5.691, 21.128], [2.097, 5.446, 19.204]]}, "structure_after_r2SCAN": {"cell_angstrom": [10.5, 10.5, 30.0], "elements": "O O Si O O O O O O Si Si O Si Si Si O O O Si O O O Si O O O Si Si O O Si O O O Si O Si O O Si O O O O O Si O Si O Si Si O O Si Si Si O O O O O Si O O O O Si Si O O O O Hf Hf O Hf O O Hf O Hf O O Hf Hf O Hf O Hf O O O O O O Hf O O O O O Hf O Hf O O Hf Hf O O Hf O O O O O O O O O Hf O O O O Hf O O Hf Hf Hf O O Hf O Hf Hf O O O O O Hf O Ta O O Mo Mo O O O O O O Ta Mo O O O Ta O O O O O Mo O O O O Ta O O", "tags": "100001000111110101000100000111101001000111011101100111001001000100101010111212121111222121222211111122111121212122212122121122121111222222221122111111111111111111111111111111", "positions_angstrom": [[5.294, 4.387, 10.04], [2.27, 1.735, 8.27], [4.449, 5.534, 6.072], [8.019, 7.15, 5.08], [8.524, 3.012, 6.304], [8.819, 5.835, 10.281], [5.318, 6.712, 5.331], [0.569, 9.319, 8.52], [6.514, 10.289, 7.57], [2.827, 0.723, 9.467], [2.965, 6.109, 12.102], [5.81, 8.586, 9.581], [9.942, 2.273, 13.573], [0.828, -0.044, 11.889], [6.81, 8.898, 8.387], [8.35, 2.332, 13.195], [5.598, 1.404, 5.707], [8.346, 9.015, 9.019], [6.651, 0.181, 5.972], [6.735, 7.722, 7.277], [9.37, 0.597, 7.723], [1.878, 9.786, 12.982], [8.494, 4.187, 7.417], [1.124, 5.967, 8.195], [9.398, 8.479, 6.771], [2.342, 7.92, 7.049], [1.857, 1.486, 6.682], [9.427, 4.296, 9.984], [4.264, 1.055, 10.179], [3.159, 8.101, 14.875], [7.463, 2.801, 11.945], [7.057, 4.287, 8.117], [9.233, 5.204, 18.898], [2.818, 5.676, 5.978], [5.484, 4.293, 8.462], [10.556, 3.769, 13.475], [4.62, 2.615, 6.205], [8.17, 0.663, 5.535], [8.886, 5.684, 7.001], [6.119, 8.181, 11.118], [1.702, 5.769, 13.008], [5.793, 6.635, 11.372], [1.88, 10.378, 6.45], [3.502, 7.646, 12.318], [0.503, 4.506, 10.353], [1.241, 5.853, 9.811], [4.791, 5.529, 7.667], [0.918, 4.973, 14.204], [5.3, 9.451, 11.889], [1.972, 9.331, 7.683], [1.638, 6.504, 6.729], [8.514, 3.193, 10.76], [0.482, 7.175, 10.358], [5.487, 5.042, 11.514], [9.27, 1.555, 6.4], [6.573, 7.714, 5.658], [2.682, 5.95, 10.487], [0.367, 1.914, 6.123], [4.869, 4.063, 5.472], [4.003, 0.75, 12.789], [4.868, 2.918, 7.806], [9.285, 6.987, 6.118], [3.149, 9.836, 8.675], [6.601, 4.144, 12.272], [9.59, 3.572, 8.445], [6.321, 9.27, 5.185], [5.03, 0.708, 11.571], [9.541, 9.507, 8.027], [1.704, 0.475, 10.607], [3.066, 2.214, 5.885], [4.106, 4.98, 12.333], [0.346, 6.641, 5.727], [6.51, 4.21, 20.643], [9.9, 4.181, 20.564], [10.136, 0.179, 19.159], [4.747, 0.617, 23.241], [9.901, 2.684, 19.004], [9.997, 9.709, 22.763], [6.526, 9.471, 20.658], [8.246, 7.304, 24.776], [12.104, 6.883, 19.35], [4.762, 8.262, 20.921], [11.73, 3.08, 20.774], [4.789, 1.632, 19.406], [11.747, 5.864, 23.253], [4.743, 4.49, 24.726], [10.0, 3.2, 24.349], [8.399, 7.13, 17.426], [6.498, 8.452, 24.347], [8.189, 5.659, 21.102], [2.998, 6.981, 22.96], [6.496, 1.735, 22.956], [6.498, 6.983, 22.958], [4.745, 9.741, 24.709], [11.984, 7.476, 17.213], [8.134, 1.549, 19.434], [5.539, 2.66, 14.741], [10.061, 1.651, 15.057], [4.317, 4.3, 16.883], [10.134, 7.618, 19.336], [11.746, 7.303, 24.775], [4.747, 5.864, 23.253], [4.706, 3.1, 20.88], [2.989, 4.221, 20.652], [3.059, 2.976, 18.961], [3.003, 0.481, 19.25], [8.246, 5.867, 23.25], [11.735, 1.552, 19.442], [11.751, 2.05, 24.769], [11.77, 0.33, 21.138], [9.997, 8.454, 24.348], [6.434, 8.038, 19.134], [10.002, 4.459, 22.77], [3.001, 1.734, 22.951], [2.993, 9.706, 22.762], [8.248, 3.064, 20.916], [8.249, 9.746, 24.719], [4.845, 10.065, 14.765], [6.502, 9.707, 22.763], [11.752, 4.493, 24.727], [3.037, 9.566, 20.676], [4.747, 2.047, 24.776], [8.26, 8.316, 20.72], [4.517, 7.178, 17.36], [6.493, 4.457, 22.77], [6.496, 3.2, 24.351], [6.434, 0.309, 19.214], [8.248, 4.493, 24.721], [2.337, 3.836, 17.145], [9.922, 5.902, 16.943], [10.089, 9.33, 20.634], [4.779, 5.657, 21.086], [9.996, 6.983, 22.958], [11.749, 0.615, 23.243], [8.247, 2.053, 24.772], [2.997, 8.45, 24.347], [8.247, 0.618, 23.244], [4.75, 7.301, 24.779], [11.746, 9.744, 24.718], [9.998, 1.734, 22.956], [4.768, 0.348, 21.103], [6.501, 2.818, 19.146], [3.0, 3.199, 24.349], [2.997, 4.455, 22.768], [3.625, 9.262, 13.342], [8.268, 0.288, 21.085], [9.597, 6.875, 12.728], [3.124, 8.13, 16.727], [9.413, 7.573, 11.259], [11.91, 8.329, 20.869], [10.636, 1.258, 12.517], [4.988, 1.386, 17.211], [11.549, 5.085, 17.942], [5.258, 5.807, 14.566], [10.2, 9.314, 11.526], [9.808, 2.286, 16.848], [5.568, 4.447, 15.563], [3.006, 1.769, 15.439], [7.08, 4.747, 16.271], [1.965, 4.301, 15.243], [4.85, 6.931, 19.5], [6.391, 5.65, 19.182], [9.472, 4.009, 16.467], [10.514, 6.016, 15.043], [6.411, 1.566, 11.584], [1.204, 2.11, 17.346], [4.598, 1.251, 15.53], [3.236, 9.805, 16.939], [8.289, 1.414, 17.373], [7.675, 8.274, 11.468], [3.155, 8.207, 19.092], [8.193, 6.875, 19.316], [11.649, 5.585, 20.958], [3.084, 5.758, 19.245]]}, "run_times": ["melt and quench of 2 cells with the learned potential PET-MAD, 64 runs (174 atoms): 3,138 to 5,772 s each on 4 vCPUs (AMD EPYC, Intel Xeon).", "r²SCAN relaxation, 128 runs (174 atoms): 139 to 947 s each on 16 vCPUs (AMD EPYC, Intel Xeon).", "HSE06 single point, 4 runs (174 atoms): 534 to 1,585 s each on 16 vCPUs (AMD EPYC, Intel Xeon)."]}